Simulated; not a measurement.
{"formula": "LaGdCu2O2Te2", "space_group": "P4mm", "property": "band gap", "method": {"name": "HSE06, without phonons or spin–orbit coupling, but for the values that name the coupling", "program": "dft", "known_error": "In our tests on 80 compounds of Cu or Ag, HSE06 missed the measured gap by 0.35 eV on average, and was usually too narrow."}, "notes": ["Whether the gap is direct is judged in the zone of the magnetic cell, which is twice as large as the crystal's primitive cell and folds its bands.", "That is with the moments along c, and is only an estimate, since a magnet's band edges may be other states in the two methods.", "The remaining notes are on the crystal's structure and ground state.", "r²SCAN can choose the wrong magnetic order, or give one to a crystal that really has none."], "structure": {"cell": {"a": 4.099, "c": 9.388}, "sites": [["La", "1a", 0, 0, 0], ["Gd", "1b", 0.5, 0.5, 0.2443], ["Cu", "2c", 0.5, 0, 0.6214], ["O", "2c", 0.5, 0, 0.1308], ["Te", "1a", 0, 0, 0.4431], ["Te", "1b", 0.5, 0.5, 0.7991]], "relaxed_in": "r²SCAN", "starting_structure": "a calculated one from the Open Quantum Materials Database"}, "values": {"band_gap_eV": 2.13, "gap_type": "direct", "least_direct_gap_eV": 2.13, "band_gap_with_spin_orbit_eV": 1.93}, "ground_state": {"method": "r²SCAN", "program": "dft", "energy_above_hull_meV_per_atom": 29, "band_gap_eV": 1.53, "band_gap_with_spin_orbit_eV": 1.33, "magnetic_order": "antiferromagnetic"}, "notes_on_the_results": {"notes": ["The gap with spin–orbit coupling is HSE06's, less the 0.20 eV that the coupling takes from the gap in r²SCAN on this structure."]}, "run_times": {"this_property": ["HSE06 single point (16 atoms, 32 k-points, spin-polarised): 39 s on 16 vCPUs (AMD EPYC)."]}}